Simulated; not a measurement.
{"formula": "HgInAsSe", "space_group": "R3m", "property": "relaxed structure and formation energy", "method": {"name": "r²SCAN+rVV10", "program": "dft", "known_error": "On compounds with a large volume per atom in our tests, it missed measured formation enthalpies by 0.06 eV per atom and volumes by 1.7% on average. Its competing phases and elements may have used any of our builds. Put on one zero, their energies agreed within 0.13 meV per atom in nine of ten, but about one magnetic run in fifty ended in another state."}, "notes": ["A learned potential took the relaxation's first steps, and DFT finished it. No distortion of lower symmetry was looked for, except any that an order of spins or orbitals brings, so the crystal may be unstable against one.", "The values with spin–orbit coupling rest on a further run, with no atom moved. All the others leave it out.", "The hull is built from a list of measured and predicted phases of these elements, in the same method. Most of those were relaxed by a learned potential and then loosely by DFT, which in a few left the potential's cell as it was.", "Our list of phases has no other structure of this formula, so none was compared."], "caution": "Some of these results are doubtful; see the notes after them.", "values": {"formation_energy_eV_per_atom": -0.319, "energy_above_hull_meV_per_atom": 24, "cohesive_energy_eV_per_atom": 2.61, "band_gap_eV": 0.0, "states_at_fermi_level_per_eV_per_atom": 0.002, "unenhanced_sommerfeld_coefficient_mJ_per_K2_per_mol_of_atoms": 0.005, "density_g_per_cm3": 6.83, "volume_Å3_per_atom": 28.54, "magnetic_order": "none", "formation_energy_with_spin_orbit_eV_per_atom": -0.327, "band_gap_with_spin_orbit_eV": 0.0, "states_at_fermi_level_with_spin_orbit_per_eV_per_atom": 0.0, "dimensions_of_bonding": 3, "is_polar": true, "nearest_neighbours_Å": {"Hg–As": 2.57, "In–As": 2.62, "In–Se": 2.62}, "neighbours": {"Hg": "1 As at 2.57 Å and 3 Se at 2.71 Å [HgAsSe₃ tetrahedron, angles 105 to 113°]", "In": "3 As at 2.62 Å and 1 Se at 2.62 Å [InAs₃Se tetrahedron]", "As": "1 Hg at 2.57 Å and 3 In at 2.62 Å", "Se": "1 In at 2.62 Å and 3 Hg at 2.71 Å"}, "lowest_mixture_of_other_formulas": [{"formula": "HgIn3AsSe4", "space_group": "P1", "share_of_atoms": 0.562, "formation_energy_eV_per_atom": -0.53, "structure_is_by_analogy": true}, {"formula": "Hg", "share_of_atoms": 0.188}, {"formula": "InAs", "space_group": "F-43m", "share_of_atoms": 0.125, "formation_energy_eV_per_atom": -0.36, "structure_is_from": "the Materials Project"}, {"formula": "As", "share_of_atoms": 0.125}], "energy_above_that_mixture_meV_per_atom": 24}, "structure": {"cell": {"a": 4.311, "c": 21.274}, "sites": [["Hg", "3a", 0, 0, 0], ["In", "3a", 0, 0, 0.4926], ["As", "3a", 0, 0, 0.1207], ["Se", "3a", 0, 0, 0.6159]], "relaxed_in": "r²SCAN+rVV10", "before_relaxation": {"source": "a calculated one, made by putting other elements into a structure from the Materials Project or the Crystallography Open Database and relaxing it with the learned potential PET-OMat", "space_group": "R3m", "cell": {"a": 4.407, "c": 21.602}, "sites": [["Hg", "3a", 0, 0, 0], ["In", "3a", 0, 0, 0.4933], ["As", "3a", 0, 0, 0.1214], ["Se", "3a", 0, 0, 0.6167]]}}, "notes_on_the_results": {"notes": ["The states at the Fermi level are averaged over about 0.1 eV. The mesh of k-points doesn't resolve so few, so they and the Sommerfeld coefficient are only rough.", "Through its 1 As and 3 Se, Hg shares corners with 6 Hg (Hg–Se–Hg 105°) and 6 In. Through its 3 As and 1 Se, In shares corners with 6 Hg and 6 In (In–As–In 111°).", "The formation energy is relative to solid Hg, fcc In, grey As and trigonal Se.", "No moments survive from a start with parallel spins.", "Any gap is under 0.05 eV, as the valence and conduction bands touch or nearly do. They are at most 0.01 eV apart.", "With spin–orbit coupling it has no gap, as the valence and conduction bands touch. Without it there is none, as they touch.", "Its bands, in r²SCAN+rVV10, touch or overlap only slightly, and that functional can close a real gap."]}, "run_times": {"relaxation_and_ground_state": ["r²SCAN+rVV10 single point, 3 runs (4 atoms): from 6 s (256 k-points, light settings) to 11 s (256 k-points, spin-polarised, light settings) on 4 vCPUs, summing to 24 s.", "r²SCAN+rVV10 relaxation (4 atoms, 392 k-points, 6 steps): 22 s on 4 vCPUs (Intel Xeon Platinum 8124M).", "r²SCAN+rVV10 relaxation (4 atoms, 2,048 k-points, 4 steps): 15 s on 16 vCPUs (AMD EPYC).", "r²SCAN+rVV10 single point with band energies, 3 runs (4 atoms, 500 k-points): from 10 s (bands at 3 k-points) to 56 s (bands at 663 k-points) on 4 vCPUs (Intel Xeon), summing to 85 s.", "r²SCAN+rVV10 single point with density of states (4 atoms, 1,323 k-points): 47 s on 4 vCPUs (Intel Xeon Platinum 8488C).", "r²SCAN+rVV10+SOC single point with density of states (4 atoms, 1,323 k-points): 38 s on 16 vCPUs (AMD EPYC).", "r²SCAN+rVV10+SOC single point with band energies, 2 runs (4 atoms, 1,323 k-points): 44 s (bands at 7 k-points) and 54 s (with a search for the band edges over many further k-points) on 4 vCPUs (AMD EPYC).", "Together these used 33 vCPU-minutes."]}}